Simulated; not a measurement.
{"formula": "C12H14BrCuN2", "space_group": "P-1", "property": "spin–orbit splittings at the band edges", "method": {"name": "r²SCAN with spin–orbit coupling", "program": "dft", "known_error": "In our tests on 11 semiconductors with no atom heavier than tellurium, r²SCAN's split-off energies were typically 5% under the measured ones (in Carrier and Wei, arXiv:cond-mat/0403409), while its gaps are usually too narrow, and its spin splittings have had only one test against measurement (Sakano et al., arXiv:1205.3005)."}, "notes": ["The bands, and so the gap, were made self-consistent with spin–orbit coupling, with no atom moved.", "The crystal has an inversion, which with time reversal keeps every level twofold, so no band's spins are split.", "Coordinates of k are in the reciprocal axes of the conventional cell.", "The remaining notes are on the crystal's structure and ground state.", "r²SCAN binds monovalent Cu in halides too weakly against divalent Cu and the metal, by 0.3 to 0.5 eV for each Cu atom in our tests against measurement. So it makes the real CuCl, CuBr and CuI unstable, and halides with less Cu too stable.", "r²SCAN+rVV10 puts Cu's and Ag's filled d levels too high, so such a compound's gap is typically 0.6 to 1.1 eV too narrow, and can close."], "structure": {"cell": {"a": 7.612, "b": 8.824, "c": 9.738, "alpha": 95.81, "beta": 104.34, "gamma": 109.67}, "sites": [["N", "2i", 0.0542, 0.3434, 0.1877], ["N", "2i", 0.314, 0.5804, 0.9599], ["H", "2i", -0.0015, 0.1635, 0.0119], ["H", "2i", 0.0912, 0.5032, 0.3707], ["H", "2i", 0.0663, 0.7174, 0.5063], ["H", "2i", 0.1534, 0.0688, 0.8789], ["H", "2i", 0.1573, 0.1418, 0.6183], ["H", "2i", 0.2114, 0.3425, 0.8448], ["H", "2i", 0.211, 0.0035, 0.5044], ["H", "2i", 0.3787, 0.1092, 0.6756], ["H", "2i", 0.3621, 0.4158, 0.6514], ["H", "2i", 0.4036, 0.3649, 0.4334], ["H", "2i", 0.3131, 0.1559, 0.3423], ["H", "2i", 0.4114, 0.0799, 0.1305], ["H", "2i", 0.4479, 0.7524, 0.538], ["H", "2i", 0.4326, 0.8246, 0.0592], ["Cu", "2i", 0.1721, 0.5178, 0.0965], ["C", "2i", -0.0139, 0.1848, 0.12], ["C", "2i", 0.0346, 0.3741, 0.32], ["C", "2i", 0.0528, 0.7486, 0.613], ["C", "2i", 0.1015, 0.9438, 0.8192], ["C", "2i", 0.1245, 0.9128, 0.6827], ["C", "2i", 0.2226, 0.0489, 0.6159], ["C", "2i", 0.2981, 0.469, 0.8478], ["C", "2i", 0.3805, 0.5116, 0.7389], ["C", "2i", 0.4212, 0.7388, 0.9663], ["C", "2i", 0.4408, 0.2704, 0.3802], ["C", "2i", 0.4833, 0.6762, 0.7411], ["C", "2i", 0.4934, 0.2095, 0.1391], ["Br", "2i", 0.2099, 0.7805, 0.252]], "relaxed_in": "r²SCAN+rVV10", "starting_structure": "a measured one from the Crystallography Open Database"}, "values": {"r²SCAN_gap_without_the_coupling_eV": 1.75, "r²SCAN_gap_with_the_coupling_eV": 1.73, "valence_top_at": "near k = (0.08, 0.25, −0.58)", "conduction_bottom_at": "near k = (0.08, 0.42, −0.33)", "valence_spin_splitting_meV": 0, "valence_spin_splitting_coefficient_α_eV_Å": 0, "conduction_spin_splitting_meV": 0, "conduction_spin_splitting_coefficient_α_eV_Å": 0}, "ground_state": {"method": "r²SCAN+rVV10", "program": "dft", "energy_above_hull_meV_per_atom": 162, "magnetic_order": "none"}, "notes_on_the_results": {"notes": ["Without the coupling, neither edge is a threefold level that lies clear of the other bands, so no split-off energy is given.", "The remaining notes are on the crystal's structure and ground state.", "Its volume ends 8% smaller than in the measured structure from which it began. The calculation leaves out thermal and zero-point expansion."]}, "run_times": {"this_property": ["r²SCAN single point, 2 runs (60 atoms): 6 s (18 k-points) and 20 s (72 k-points) on 16 vCPUs (AMD EPYC).", "r²SCAN single point with band energies, 2 runs (60 atoms, 18 k-points): 14 s (bands at 77 k-points) and 16 s (bands at 23 k-points) on 16 vCPUs.", "r²SCAN+SOC single point with band energies (60 atoms, 18 k-points, with a search for the band edges over many further k-points): 15 s on 16 vCPUs (AMD EPYC).", "Together these used 19 vCPU-minutes."]}}